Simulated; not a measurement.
{"formula": "GdRh2Si2", "space_group": "I4/mmm", "property": "sound speeds, the Debye temperature, and rough estimates of the thermal conductivity", "method": {"name": "Christoffel's equation for sound, starting from the crystal as relaxed in LDA", "program": "dft", "run_in": "LDA", "by_quantity": ["Debye temperature, longitudinal speed of sound, transverse speed of sound: LDA, from the elastic constants"], "in_general": "The elastic constants, from strained cells in the ground state's own method, give the speeds and the Debye temperature. Cahill's model gives the conductivity of a glass, and Slack's formula a rough one for the crystal, with no scattering calculated and the anharmonicity guessed from Poisson's ratio. In our test on 51 measured crystals, with r²SCAN's elastic constants, Slack's was typically off by a factor of 2.6, either way. The ground state's own program gives the stresses. Our own scripts fit the elastic constants to them, and apply the published formulas."}, "values": {"longitudinal_sound_speed_of_a_polycrystal_in_km/s": 5.91, "shear_sound_speed_of_a_polycrystal_in_km/s": 3.38, "Debye_mean_of_the_sound_speeds_in_km/s": 3.74, "highest_sound_speed_in_any_direction_in_km/s": 6.31, "lowest_sound_speed_in_any_direction_in_km/s": 2.92, "acoustic_impedance_of_a_polycrystal_in_MRayl": 52.2, "Debye_temperature_from_the_elastic_constants_in_K": 444, "least_lattice_thermal_conductivity_at_300_K_by_Cahill's_model_in_W/(m_K)": 0.98, "lattice_thermal_conductivity_at_300_K_by_Slack's_formula_in_W/(m_K)": null}, "structure": {"cell": {"a": 3.992, "c": 9.897}, "sites": [["Gd", "2a", 0, 0, 0], ["Rh", "4d", 0, 0.5, 0.25], ["Si", "4e", 0, 0, 0.3775]], "relaxed_in": "LDA", "starting_structure": "a calculated one from the Materials Project"}, "notes_on_the_results": {"notes": ["Sound, from the elastic constants by the DFT code's LDA: in a polycrystal 5.91 km/s lengthwise and 3.38 in shear, from a bulk modulus of 174 GPa, a shear modulus of 101 GPa and a density of 8.83 g/cm³. Its acoustic impedance is 52.2 MRayl.", "The three waves' speeds in km/s are 5.70, 3.97 and 3.41 along a; 5.68, 3.41 and 3.41 along c. Over all directions they range from 2.92 to 6.31.", "Debye temperature: 444 K, from a mean speed of 3.74 km/s, which is over the single crystal's directions and weights the slowest waves most.", "Cahill's model gives 0.98 W/(m K) at 300 K for the conductivity that its lattice would have as a glass, which is roughly the least that it could have.", "In LDA it is a metal, whose electrons carry and scatter heat, so Slack's estimate is left out."]}, "run_times": {"this_calculation": ["LDA relaxation in a fixed cell for the elastic constants, 5 runs (10 atoms, 2,023 k-points, spin-polarised): from 79 s (3 steps) to 9.6 min (4 steps) on 16 vCPUs, summing to 22 min."]}}